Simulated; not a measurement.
{"formula": "AgI", "space_group": "P6_3mc", "property": "refractive index and optical absorption", "method": {"name": "r²SCAN with spin–orbit coupling, by independent particles, with the shift that would give HSE06's gap without the coupling, and without excitons, local fields or phonons", "program": "dft", "known_error": "In our tests it missed 15 measured gaps of compounds of Tl, Pb or Bi by 0.4 eV on average, mostly too low, and eight refractive indices were 4% too high."}, "notes": ["Each transition is smeared by 0.1 eV, which limits how well an onset is placed.", "Local fields would lower the index and the absorption most for light polarised perpendicular to its layers. In our tests on four layered semiconductors, that index less the one within the layers was 0.2 to 0.6 too high, so a large birefringence may be half the real one, and a small one many times too small or of the wrong sign.", "The onsets share the error of HSE06's gap. In our tests on 80 compounds of Cu or Ag, HSE06 missed the measured gap by 0.35 eV on average, and was usually too narrow.", "The remaining notes are on the crystal's structure and ground state.", "r²SCAN+rVV10 puts Cu's and Ag's filled d levels too high, so such a compound's gap is typically 1 to 2 eV too narrow, and can close.", "With spin–orbit coupling a gap in r²SCAN+rVV10 is usually too narrow, so it needn't be nearer the real one than the gap without."], "structure": {"cell": {"a": 4.443, "c": 14.875}, "sites": [["Ag", "2a", 0, 0, 0], ["Ag", "2b", "1/3", "2/3", 0.1027], ["I", "2a", 0, 0, 0.1923], ["I", "2b", "1/3", "2/3", 0.9102]], "relaxed_in": "r²SCAN+rVV10", "starting_structure": "a calculated one from the Materials Project"}, "values": {"refractive_index_at_long_wavelengths": 2.25, "electronic_permittivity": 5.08, "refractive_index_at_589_nm": 2.41, "refractive_index_at_589_nm_by_polarisation": {"across c": 2.34, "along c": 2.54}, "birefringence_at_long_wavelengths": 0.143, "birefringence_at_589_nm": 0.193, "abbe_number": null, "onset_of_direct_absorption_at_1_per_μm_eV": 2.36, "onset_above_band_gap_eV": 0.11, "onset_of_direct_absorption_at_10_per_μm_eV": 3.71, "direct_absorption_at_589_nm_per_μm": 0, "efficiency_of_an_ideal_solar_cell_0.5_μm_thick_by_direct_absorption_percent": 14.9}, "measured": ["Measured on AgI (zincblende, F-43m): electronic permittivity 4.9.", "Measured on AgI (phase not stated): electronic permittivity 4.9.", "Measured on AgI (phase not stated): electronic permittivity 4.91 (low temperature).", "Measured on AgI (phase not stated): refractive index 2.218 (at 589 nm, 298 K).", "Measured on AgI (β, P63mc): refractive index 2.184 (single crystal, at 659 nm, in the basal plane, 298 K).", "Measured on AgI (phase not stated): refractive index 2.22 (along c).", "Measured on AgI (hexagonal, P63mc): refractive index 2.21 (at 589 nm, in the basal plane, 298 K).", "Measured on AgI (hexagonal, P63mc): refractive index 2.115 (at 1318 nm, along c).", "Measured on AgI (β, P63mc): refractive index 2.115 (single crystal, at 1318 nm, along c, 298 K).", "Measured on AgI (iodyrite, P63mc): size of the birefringence 0.01 (single crystal, at 589 nm)."], "ground_state": {"method": "r²SCAN+rVV10", "program": "dft", "energy_above_hull_meV_per_atom": 0, "magnetic_order": "none"}, "notes_on_the_results": {"notes": ["Every transition is moved up by 0.59 eV, which without the coupling would make the least direct gap 2.53 eV, as in HSE06. The coupling narrows r²SCAN's least direct gap by 0.28 eV, to 1.66 eV, which the shift makes 2.25 eV. It narrows r²SCAN's band gap by 0.28 eV, and the same change turns the 2.53 eV in HSE06 into 2.25 eV.", "The polarisations' onsets lie close together: their spread, from where one reaches 1 per μm to where all do, is 0.06 eV.", "Up to 9 eV, the mean ε₂, smoothed by 0.1 eV, has a peak of 8.6 at 6.9 eV.", "The mean index rises by 0.1454 from 656 to 486 nm, for an Abbe number of 9.7, which doesn't count, since the crystal absorbs at or near those wavelengths.", "Sunlight (AM1.5G) offers 9.8 mA/cm² above the band gap of 2.25 eV, of which a film 500 nm thick on a mirror, with no reflection at its front, absorbs 8.3. With only the radiative loss of a perfect absorber with that gap, a film's efficiency would be 14.9%.", "Without the coupling, by the same functional and shift, absorption would reach 1 per μm at 2.58 eV, which is 0.05 eV above its band gap of 2.53 eV; the index at 589 nm would be 2.37; a film's efficiency would be 10.8%."]}, "run_times": {"this_property": ["r²SCAN single point, 2 runs (8 atoms): 10 s (50 k-points) and 13 s (243 k-points) on 4 vCPUs (AMD EPYC).", "r²SCAN single point with band energies, 2 runs (8 atoms, 50 k-points): 9 s (bands at 3 k-points) and 20 s (bands at 46 k-points) on 4 vCPUs (AMD EPYC).", "HSE06 single point with band energies (8 atoms, 50 k-points, bands at 2 k-points): 27 s on 16 vCPUs (AMD EPYC).", "r²SCAN+SOC single point with band energies (8 atoms, 50 k-points, with a search for the band edges over many further k-points): 13 s on 16 vCPUs (AMD EPYC).", "r²SCAN+SOC single point with independent-particle optics (8 atoms, 72 k-points, 9,000-point k-mesh for the optics, 234 bands): 13 min on 16 vCPUs (AMD EPYC).", "r²SCAN single point with independent-particle optics (8 atoms, 72 k-points, 9,000-point k-mesh for the optics, 117 bands): 1.8 min on 16 vCPUs (AMD EPYC).", "r²SCAN single point with independent-particle optics (8 atoms, 98 k-points, 117 bands, k·p interpolation between the k-points): 55 s on 4 vCPUs (AMD EPYC).", "Together these used 4.4 vCPU-hours."]}}